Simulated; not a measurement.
{"formula": "ScRu6As4", "space_group": "P-6m2", "property": "relaxed structure and formation energy", "method": {"name": "r²SCAN", "program": "dft", "known_error": "On compounds other than oxides and halides in our tests, it missed measured formation enthalpies by 0.06 eV per atom and volumes by 1.6% on average. Its competing phases and elements may have used any of our builds. Put on one zero, their energies agreed within 0.13 meV per atom in nine of ten, but about one magnetic run in fifty ended in another state."}, "notes": ["A learned potential took the relaxation's first steps, and DFT finished it. No distortion of lower symmetry was looked for, except any that an order of spins or orbitals brings, so the crystal may be unstable against one.", "The hull is built from a list of measured and predicted phases of these elements, in the same method. Most of those were relaxed by a learned potential and then loosely by DFT, which in a few left the potential's cell as it was.", "In our tests the cohesive energies of 22 transition metals missed by 0.4 eV per atom on average, and a compound carries its elements' errors in proportion.", "The states at the Fermi level are averaged over about 0.1 eV.", "A label such as Ru1 counts that element's sites, in the structure's order.", "The formation energy is relative to hcp Sc (ferromagnetic in r²SCAN, unlike the real metal; the moments lower that metal by about 40 meV per Sc atom), hcp Ru and black As (not its usual form).", "Our list of phases has no other structure of this formula, so none was compared."], "values": {"formation_energy_eV_per_atom": -0.439, "energy_above_hull_meV_per_atom": 49, "cohesive_energy_eV_per_atom": 5.28, "band_gap_eV": 0.0, "states_at_fermi_level_per_eV_per_atom": 0.44, "unenhanced_sommerfeld_coefficient_mJ_per_K2_per_mol_of_atoms": 1.03, "density_g_per_cm3": 9.55, "volume_Å3_per_atom": 15.03, "magnetic_order": "none", "dimensions_of_bonding": 3, "is_polar": false, "nearest_neighbours_Å": {"Ru–As": 2.38, "Sc–As": 2.97}, "neighbours": {"Sc": "6 As at 2.97 Å and 6 Ru at 3.09 Å [ScAs₆ trigonal prism]", "Ru1": "5 As (1 at 2.51 and 4 at 2.55 Å) and 6 Ru (2 at 2.78 and 4 at 2.90 Å)", "Ru2": "4 As (2 at 2.38 and 2 at 2.51 Å), 6 Ru (2 at 2.89 and 4 at 2.90 Å) and 2 Sc at 3.09 Å [RuAs₄ tetrahedron, angles 97 to 114°]", "As1": "9 Ru at 2.51 Å", "As2": "6 Ru (2 at 2.38 and 4 at 2.55 Å) and 2 Sc at 2.97 Å"}, "shortest_distances_of_other_pairs_Å": {"Sc–Sc": 3.76}, "lowest_mixture_of_other_formulas": [{"formula": "Sc4Ru7As6", "space_group": "Im-3m", "share_of_atoms": 0.386, "formation_energy_eV_per_atom": -0.863, "structure_is_from": "Alexandria"}, {"formula": "RuAs2", "space_group": "Pnnm", "share_of_atoms": 0.341, "formation_energy_eV_per_atom": -0.451, "structure_is_from": "the Materials Project"}, {"formula": "Ru", "share_of_atoms": 0.273}], "energy_above_that_mixture_meV_per_atom": 49}, "structure": {"cell": {"a": 7.126, "c": 3.759}, "sites": [["Sc", "1a", 0, 0, 0], ["Ru", "3j", 0.5365, 0.4635, 0], ["Ru", "3k", 0.1982, 0.8018, 0.5], ["As", "1c", "1/3", "2/3", 0], ["As", "3k", 0.8137, 0.1863, 0.5]], "relaxed_in": "r²SCAN", "before_relaxation": {"source": "a guess, made by putting other elements into another crystal's structure, and relaxing or resizing it with learned potentials", "space_group": "P-6m2", "cell": {"a": 7.1, "c": 3.775}, "sites": [["Sc", "1a", 0, 0, 0], ["Ru", "3j", 0.5363, 0.4637, 0], ["Ru", "3k", 0.1995, 0.8005, 0.5], ["As", "1c", "1/3", "2/3", 0], ["As", "3k", 0.8135, 0.1865, 0.5]]}}, "notes_on_the_results": {"notes": ["Through its 6 As, Sc shares faces with 2 Sc, edges with 12 Ru, and corners with 12 Ru. Through its 5 As, Ru1 shares edges with 2 Sc and 8 Ru, and corners with 4 Sc and 12 Ru (Ru–As–Ru 120 to 133°). Through its 4 As, Ru2 shares edges with 2 Sc and 6 Ru, and corners with 14 Ru (Ru–As–Ru 97 to 141°).", "The relaxed crystal is itself among the listed phases, one built by analogy with a form of ScRu₆P₄.", "No lower state came from starting with parallel or opposed spins."]}, "run_times": {"relaxation_and_ground_state": ["The learned potential PET-MAD, first guess at the structure, which DFT may not use (11 atoms): 12 s on 4 vCPUs (Intel Xeon).", "r²SCAN single point, 8 runs (11 atoms): from 11 s (250 k-points, light settings) to 30 s (250 k-points, spin-polarised, light settings) on 4 vCPUs (AMD EPYC), summing to 2.5 min.", "r²SCAN single point, 4 runs (22 atoms, spin-polarised, light settings): from 11 s (5×5×5 k-mesh) to 39 s (180 k-points) on 16 vCPUs (AMD EPYC), summing to 1.8 min.", "r²SCAN relaxation (11 atoms, 270 k-points, 6 steps): 32 s on 4 vCPUs (AMD EPYC).", "r²SCAN single point with band energies (11 atoms, 396 k-points, bands at 132 k-points): 13 s on 16 vCPUs (AMD EPYC).", "Together these used 45 vCPU-minutes."]}}